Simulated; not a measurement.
{"series": "A metal's adatom takes a ligand from the terrace and desorbs (the metal and its face: Ir on Ir(111); the atoms of that element that it already has: 0; its other ligands, which are O atoms: 0; the atoms of that element on the cell's terrace: 1)", "what_changes": "the element that it takes", "about": "These values are gathered from the members' own records, and the series may have further members that aren't given here. A pair of members is compared in the methods that have both. The methods disagree on it if two put it in opposite orders, each by more than any stated margin, and it's otherwise too close to tell if one is within that margin. Signs are counted likewise. A percentage is null where the mean size is within the margin. Agreement between methods doesn't show that they're right.", "quantities": [{"quantity": "the barrier to the ligand's uptake, from the lowest earlier minimum, in eV", "methods_and_checks": ["Plane-wave PAW DFT on slabs in the DFT code, with no zero-point terms. A learned potential proposed the structures, r²SCAN+rVV10 converged them, and any other method is a single point on those. This sort of step hasn't been checked against measurements. In a related check of 14 measured bonds of H, O, Cl and I atoms to metals, r²SCAN+rVV10 overbound by a mean 12% (28% in the four with a halogen), where RPBE erred by 5%. RPBE has no dispersion term, so can put a state that dispersion binds, as it does a large adsorbed molecule, far too high. The methods' agreement is therefore also counted without it. Each member's path starts from just one arrangement. So a difference of several tenths of an eV, or as much as a barrier itself, may only reflect the side from which the ligand comes, or a missed path."], "members": [{"member": "O", "note": "Its own record lists a doubt. The barrier counts from before a move of 1.3 Å to the path's start, whose own saddle wasn't located. Its path ends 1.14 eV above the lowest adsorbed product found. ", "r²SCAN+rVV10": 0.66, "rev-vdW-DF2": 0.56, "RPBE": 0.56}, {"member": "F", "note": "Its own record lists a doubt. The barrier's saddle is that of the approach across the terrace, with the new bond's atoms still 3.6 Å apart. Its path ends 1.25 eV above the lowest adsorbed product found.", "r²SCAN+rVV10": 0.27, "rev-vdW-DF2": 0.29, "RPBE": 0.37}, {"member": "Cl", "note": "Its own record lists a doubt. The barrier's saddle is that of the approach across the terrace, with the new bond's atoms still 3.4 Å apart. Its path ends 0.66 eV above the lowest adsorbed product found.", "r²SCAN+rVV10": 0.16, "rev-vdW-DF2": 0.1, "RPBE": 0.04}, {"member": "Br", "note": "Its own record lists a doubt. Its path ends 0.44 eV above the lowest adsorbed product found.", "r²SCAN+rVV10": 0.17, "rev-vdW-DF2": 0.1, "RPBE": 0.06}], "agreement": {"margin": 0.03, "all methods but RPBE": {"on_each_member's_sign": {"agree": 4, "disagree": 0}, "on_each_pair's_order": {"agree": 5, "disagree": 0, "too_close_to_tell": 1}}, "all methods": {"on_each_member's_sign": {"agree": 4, "disagree": 0}, "on_each_pair's_order": {"agree": 5, "disagree": 0, "too_close_to_tell": 1}}, "rev-vdW-DF2 against r²SCAN+rVV10": {"on_each_member's_sign": {"agree": 4, "disagree": 0}, "on_each_pair's_order": {"agree": 5, "disagree": 0, "too_close_to_tell": 1}, "mean_difference": -0.0525, "mean_absolute_difference_as_percent_of_the_mean_size": 19.8, "mean_absolute_difference_in_changes_between_members_as_percent_of_their_mean_size": 23.1}, "RPBE against r²SCAN+rVV10": {"on_each_member's_sign": {"agree": 4, "disagree": 0}, "on_each_pair's_order": {"agree": 5, "disagree": 0, "too_close_to_tell": 1}, "mean_difference": -0.0575, "mean_absolute_difference_as_percent_of_the_mean_size": 34.1, "mean_absolute_difference_in_changes_between_members_as_percent_of_their_mean_size": 41.9}}}, {"quantity": "the reaction energy of the ligand's uptake, to the lowest adsorbed product found, in eV", "methods_and_checks": ["Plane-wave PAW DFT on slabs in the DFT code, with no zero-point terms. A learned potential proposed the structures, r²SCAN+rVV10 converged them, and any other method is a single point on those. This sort of step hasn't been checked against measurements. In a related check of 14 measured bonds of H, O, Cl and I atoms to metals, r²SCAN+rVV10 overbound by a mean 12% (28% in the four with a halogen), where RPBE erred by 5%. RPBE has no dispersion term, so can put a state that dispersion binds, as it does a large adsorbed molecule, far too high. The methods' agreement is therefore also counted without it."], "members": [{"member": "O", "note": "Its own record lists a doubt.", "r²SCAN+rVV10": -1.18, "rev-vdW-DF2": -1.21, "RPBE": -1.5}, {"member": "F", "note": "Its own record lists a doubt.", "r²SCAN+rVV10": -1.46, "rev-vdW-DF2": -1.42, "RPBE": -1.54}, {"member": "Cl", "note": "Its own record lists a doubt.", "r²SCAN+rVV10": -1.03, "rev-vdW-DF2": -1.07, "RPBE": -1.43}, {"member": "Br", "note": "Its own record lists a doubt.", "r²SCAN+rVV10": -0.77, "rev-vdW-DF2": -0.82, "RPBE": -1.19}], "agreement": {"margin": 0.03, "all methods but RPBE": {"on_each_member's_sign": {"agree": 4, "disagree": 0}, "on_each_pair's_order": {"agree": 6, "disagree": 0}}, "all methods": {"on_each_member's_sign": {"agree": 4, "disagree": 0}, "on_each_pair's_order": {"agree": 6, "disagree": 0}}, "rev-vdW-DF2 against r²SCAN+rVV10": {"on_each_member's_sign": {"agree": 4, "disagree": 0}, "on_each_pair's_order": {"agree": 6, "disagree": 0}, "mean_difference": -0.02, "mean_absolute_difference_as_percent_of_the_mean_size": 3.6, "mean_absolute_difference_in_changes_between_members_as_percent_of_their_mean_size": 12.6}, "RPBE against r²SCAN+rVV10": {"on_each_member's_sign": {"agree": 4, "disagree": 0}, "on_each_pair's_order": {"agree": 6, "disagree": 0}, "mean_difference": -0.305, "mean_absolute_difference_as_percent_of_the_mean_size": 27.5, "mean_absolute_difference_in_changes_between_members_as_percent_of_their_mean_size": 49.5}}}, {"quantity": "the desorption energy of the lowest adsorbed product found, in eV", "methods_and_checks": ["Plane-wave PAW DFT on slabs in the DFT code, with no zero-point terms. A learned potential proposed the structures, r²SCAN+rVV10 converged them, and any other method is a single point on those. This sort of step hasn't been checked against measurements. In a related check of 14 measured bonds of H, O, Cl and I atoms to metals, r²SCAN+rVV10 overbound by a mean 12% (28% in the four with a halogen), where RPBE erred by 5%. RPBE has no dispersion term, so can put a state that dispersion binds, as it does a large adsorbed molecule, far too high. The methods' agreement is therefore also counted without it."], "members": [{"member": "O", "note": "Its own record lists a doubt.", "r²SCAN+rVV10": 6.0, "rev-vdW-DF2": 5.99, "RPBE": 5.0}, {"member": "F", "note": "Its own record lists a doubt.", "r²SCAN+rVV10": 6.2, "rev-vdW-DF2": 6.25, "RPBE": 5.26}, {"member": "Cl", "note": "Its own record lists a doubt.", "r²SCAN+rVV10": 5.92, "rev-vdW-DF2": 5.91, "RPBE": 4.88}, {"member": "Br", "note": "Its own record lists a doubt.", "r²SCAN+rVV10": 5.89, "rev-vdW-DF2": 5.87, "RPBE": 4.82}], "agreement": {"margin": 0.03, "all methods but RPBE": {"on_each_member's_sign": {"agree": 4, "disagree": 0}, "on_each_pair's_order": {"agree": 5, "disagree": 0, "too_close_to_tell": 1}}, "all methods": {"on_each_member's_sign": {"agree": 4, "disagree": 0}, "on_each_pair's_order": {"agree": 5, "disagree": 0, "too_close_to_tell": 1}}, "rev-vdW-DF2 against r²SCAN+rVV10": {"on_each_member's_sign": {"agree": 4, "disagree": 0}, "on_each_pair's_order": {"agree": 5, "disagree": 0, "too_close_to_tell": 1}, "mean_difference": 0.0025, "mean_absolute_difference_as_percent_of_the_mean_size": 0.4, "mean_absolute_difference_in_changes_between_members_as_percent_of_their_mean_size": 20.8}, "RPBE against r²SCAN+rVV10": {"on_each_member's_sign": {"agree": 4, "disagree": 0}, "on_each_pair's_order": {"agree": 5, "disagree": 0, "too_close_to_tell": 1}, "mean_difference": -1.01, "mean_absolute_difference_as_percent_of_the_mean_size": 16.9, "mean_absolute_difference_in_changes_between_members_as_percent_of_their_mean_size": 42.6}}}, {"quantity": "the reaction energy, to the product in the gas, in eV", "methods_and_checks": ["Plane-wave PAW DFT on slabs in the DFT code, with no zero-point terms. A learned potential proposed the structures, r²SCAN+rVV10 converged them, and any other method is a single point on those. This sort of step hasn't been checked against measurements. In a related check of 14 measured bonds of H, O, Cl and I atoms to metals, r²SCAN+rVV10 overbound by a mean 12% (28% in the four with a halogen), where RPBE erred by 5%. RPBE has no dispersion term, so can put a state that dispersion binds, as it does a large adsorbed molecule, far too high. The methods' agreement is therefore also counted without it."], "members": [{"member": "O", "note": "Its own record lists a doubt.", "r²SCAN+rVV10": 4.81, "rev-vdW-DF2": 4.78, "RPBE": 3.5}, {"member": "F", "note": "Its own record lists a doubt.", "r²SCAN+rVV10": 4.74, "rev-vdW-DF2": 4.82, "RPBE": 3.72}, {"member": "Cl", "note": "Its own record lists a doubt.", "r²SCAN+rVV10": 4.88, "rev-vdW-DF2": 4.84, "RPBE": 3.45}, {"member": "Br", "note": "Its own record lists a doubt.", "r²SCAN+rVV10": 5.12, "rev-vdW-DF2": 5.05, "RPBE": 3.63}], "agreement": {"margin": 0.03, "all methods but RPBE": {"on_each_member's_sign": {"agree": 4, "disagree": 0}, "on_each_pair's_order": {"agree": 4, "disagree": 1, "too_close_to_tell": 1}}, "all methods": {"on_each_member's_sign": {"agree": 4, "disagree": 0}, "on_each_pair's_order": {"agree": 2, "disagree": 4}}, "rev-vdW-DF2 against r²SCAN+rVV10": {"on_each_member's_sign": {"agree": 4, "disagree": 0}, "on_each_pair's_order": {"agree": 4, "disagree": 1, "too_close_to_tell": 1}, "mean_difference": -0.015, "mean_absolute_difference_as_percent_of_the_mean_size": 1.1, "mean_absolute_difference_in_changes_between_members_as_percent_of_their_mean_size": 38.0}, "RPBE against r²SCAN+rVV10": {"on_each_member's_sign": {"agree": 4, "disagree": 0}, "on_each_pair's_order": {"agree": 2, "disagree": 4}, "mean_difference": -1.31, "mean_absolute_difference_as_percent_of_the_mean_size": 26.9, "mean_absolute_difference_in_changes_between_members_as_percent_of_their_mean_size": 126.4}}}]}